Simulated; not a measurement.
{"material": "amorphous Ta₆₄Ti₁₃Zr₁₂Si₁₁ oxide", "family": "amorphous high-κ oxides", "design": {"base": "Ta", "second": "Zr", "second_percent": 12, "third": "Ti", "third_percent": 13, "fourth": "Si", "fourth_percent": 11, "nitrogen": 0}, "nominal_atomic_percent": {"O": 69.88, "Si": 3.31, "Ta": 19.28, "Ti": 3.92, "Zr": 3.61}, "method": "One cell of this glass, which learned potentials quenched from the melt and DFT then relaxed. One cell's values scatter about the glass's. Springs kept the hot anions from pairing. So fast a quench leaves more disorder than a real glass has, and the composition may really crystallise or unmix. VASP then calculated the cells in r²SCAN+rVV10 at one k-point, without spin. A cell counts as relaxed if no force is over 0.15 eV/Å. A learned potential proposes how the ions follow a strain or a field, and directions in which it slides are pinned. That can leave one cell's modulus a fifth too high. The moduli are Voigt's averages, an upper bound. Neighbours are counted within 1.32 times the cation's usual distance to its three nearest anions, and their means are over the cations. The mean bond length averages each kind of bond's median. The formation energy is from the elements' crystals and molecules, whose runs had their own cutoff and k-meshes, with no correction. The electrons' responses are plain r²SCAN's. The spectrum is of independent electrons on a finer mesh, with the empty bands raised by HSE06's shift. Tauc's line is fitted where α is 30,000 to 200,000 per cm, and no gap is given where it ends well below the cells' lowest transitions. The index is at 633 nm, from ε∞ in a finite field, with that spectrum's dispersion.", "check_against_measurements": {"summary": "Against measurements on dense films and bulk glasses of oxides and oxynitrides, this method's mean error, and its root-mean-square error in a change, were: density 1% low and 5% (45 cases); Young's modulus 18% low and 21% (29 cases); index 1% high and 3% (34 cases); dielectric constant κ 3% low and 37% (76 cases); Tauc gap 13% low and 23% (31 cases, and 1 with no value). Over amorphous materials of all sorts, they were 1% high and 2% for 50 bond lengths, and 1% high and 13% for 53 coordination numbers. No formation energy or thermal conductivity was compared.", "properties": {"density": {"bar": "met", "least_change_taken_as_resolved": "12%"}, "Young's modulus": {"bar": "missed, with an error in a change of 21% (23% among films), against a bar of 11% and 64% for predicting no change", "least_change_taken_as_resolved": "26%"}, "refractive index": {"bar": "missed, with an error in a change of 4.1% among films, against a bar of 3.5% and 19% for predicting no change", "least_change_taken_as_resolved": "7%"}, "dielectric constant κ": {"bar": "missed, with an error in a change of 37% (45% among films), against a bar of 15% and 90% for predicting no change", "least_change_taken_as_resolved": "57%"}, "Tauc gap": {"bar": "missed, with an error in a change of 23%, against a bar of 9% and 39% for predicting no change", "least_change_taken_as_resolved": "26%"}, "mean bond length": {"bar": "missed, with an error in a change of 2.7% among films, against a bar of 2% and 22% for predicting no change", "least_change_taken_as_resolved": "4%"}, "mean coordination number": {"bar": "missed, with an error in a change of 13% (15% among films), against a bar of 10% and 69% for predicting no change", "least_change_taken_as_resolved": "17%"}}}, "atoms_in_the_cell": {"O": 67, "Si": 3, "Ta": 18, "Ti": 4, "Zr": 4}, "density_g_per_cm3": 6.754, "youngs_modulus_gpa": 108.296, "mean_coordination": 5.724, "mean_bond_length_angstrom": 1.964, "formation_energy_ev_per_atom": -3.147, "static_dielectric_constant": 23.267, "refractive_index": 2.151, "tauc_gap_ev": 4.368, "bulk_modulus_gpa": 80.538, "shear_modulus_gpa": 42.439, "electronic_dielectric_constant": 4.432, "hse06_gap_between_levels_at_gamma_ev": 4.515, "failures": [], "structure_from_the_learned_potential": {"cubic_cell_side_angstrom": 10.716, "positions_angstrom": {"O": [[8.809, 7.927, 9.707], [0.497, 0.495, 0.798], [7.952, 0.246, 7.982], [5.573, 0.623, 5.609], [9.879, 1.294, 3.184], [4.187, 4.865, 8.431], [5.983, 7.843, 9.076], [0.197, 0.174, 5.842], [3.852, 5.996, 4.689], [2.027, 4.933, 9.516], [10.01, 9.31, 3.598], [8.496, 3.248, 1.799], [8.743, 5.275, 10.391], [9.21, 2.173, 6.841], [10.566, 4.597, 1.404], [7.211, 9.811, 10.393], [5.306, 3.481, 2.034], [5.889, 2.265, 8.888], [0.523, 6.61, 0.038], [1.6, 10.452, 3.655], [10.285, 8.835, 0.765], [7.457, 7.086, 0.951], [5.921, 7.441, 3.774], [2.765, 1.703, 8.878], [8.834, 0.056, 1.471], [2.716, 1.051, 5.347], [8.335, 1.612, 10.349], [7.523, 9.077, 2.541], [5.644, 0.906, 0.434], [2.935, 1.476, 0.651], [1.05, 8.399, 5.527], [1.486, 7.85, 2.39], [3.956, 7.364, 7.118], [4.182, 2.807, 6.776], [7.402, 5.087, 2.974], [4.171, 1.292, 2.961], [8.775, 4.612, 5.838], [6.151, 8.653, 6.35], [10.418, 4.204, 7.899], [8.316, 10.193, 5.354], [4.723, 6.591, 1.26], [7.21, 1.329, 3.232], [1.397, 2.585, 2.526], [3.444, 7.209, 9.566], [7.982, 6.057, 7.887], [9.783, 6.603, 2.508], [2.173, 4.908, 6.281], [6.457, 6.008, 5.878], [3.211, 3.495, 4.173], [3.968, 3.606, 10.603], [4.975, 9.241, 1.89], [8.892, 7.236, 5.626], [2.489, 9.88, 1.186], [0.268, 3.233, 5.37], [3.681, 10.046, 9.875], [5.928, 3.198, 4.687], [5.932, 5.379, 10.137], [9.885, 9.185, 7.445], [5.61, 10.338, 8.232], [0.332, 0.774, 8.777], [3.803, 8.852, 4.828], [3.026, 9.717, 7.298], [1.274, 9.309, 9.516], [0.625, 6.856, 8.148], [2.617, 5.144, 1.378], [1.432, 5.409, 3.79], [0.004, 2.731, 10.49]], "Si": [[9.886, 3.608, 6.497], [2.647, 4.928, 4.758], [8.026, 5.981, 6.261]], "Ta": [[9.904, 8.83, 5.486], [4.361, 8.896, 8.542], [4.193, 2.96, 8.737], [7.252, 6.548, 9.542], [4.423, 2.038, 5.139], [4.27, 0.176, 1.421], [0.985, 6.057, 2.087], [9.647, 1.816, 1.02], [5.069, 7.257, 5.431], [2.409, 9.786, 5.514], [0.019, 7.959, 9.51], [9.841, 0.476, 7.446], [6.772, 3.244, 3.026], [8.747, 5.327, 1.632], [3.978, 5.603, 10.522], [1.901, 0.384, 10.033], [0.872, 9.621, 2.116], [8.362, 8.983, 0.815]], "Ti": [[8.404, 10.703, 3.392], [6.686, 10.309, 6.625], [6.854, 0.799, 9.629], [5.903, 7.718, 2.069]], "Zr": [[0.89, 1.754, 4.223], [3.199, 3.104, 1.87], [2.505, 6.04, 7.838], [0.079, 4.594, 9.801]]}}, "structure_relaxed_by_dft": {"cubic_cell_side_angstrom": 10.69, "positions_angstrom": {"O": [[8.761, 7.908, 9.692], [0.513, 0.494, 0.766], [7.947, 0.237, 8.0], [5.571, 0.61, 5.597], [9.89, 1.286, 3.196], [4.186, 4.866, 8.392], [5.976, 7.829, 9.051], [0.208, 0.142, 5.833], [3.85, 5.944, 4.647], [2.028, 4.919, 9.496], [10.001, 9.281, 3.604], [8.489, 3.271, 1.846], [8.703, 5.253, 10.365], [9.174, 2.159, 6.806], [10.521, 4.591, 1.387], [7.215, 9.827, 10.385], [5.261, 3.455, 2.025], [5.943, 2.322, 8.847], [0.5, 6.597, 0.017], [1.617, 10.416, 3.654], [10.275, 8.826, 0.704], [7.436, 7.076, 0.954], [5.939, 7.486, 3.803], [2.801, 1.684, 8.833], [8.886, 0.047, 1.497], [2.707, 1.045, 5.361], [8.342, 1.638, 10.403], [7.528, 9.087, 2.565], [5.619, 0.93, 0.416], [2.934, 1.47, 0.636], [1.054, 8.349, 5.534], [1.453, 7.851, 2.352], [3.922, 7.335, 7.102], [4.183, 2.8, 6.735], [7.311, 5.114, 2.946], [4.156, 1.249, 2.971], [8.734, 4.579, 5.789], [6.067, 8.64, 6.399], [10.39, 4.2, 7.858], [8.319, 10.153, 5.388], [4.7, 6.535, 1.31], [7.214, 1.335, 3.237], [1.337, 2.575, 2.455], [3.439, 7.2, 9.549], [7.969, 6.023, 7.859], [9.742, 6.606, 2.507], [2.157, 4.88, 6.262], [6.426, 5.987, 5.86], [3.132, 3.447, 4.147], [3.951, 3.588, 10.555], [5.01, 9.196, 1.818], [8.866, 7.202, 5.621], [2.477, 9.856, 1.205], [0.27, 3.225, 5.341], [3.694, 10.016, 9.884], [5.901, 3.208, 4.679], [5.907, 5.371, 10.12], [9.89, 9.138, 7.477], [5.594, 10.365, 8.256], [0.344, 0.782, 8.749], [3.789, 8.811, 4.807], [3.039, 9.696, 7.286], [1.303, 9.277, 9.465], [0.598, 6.801, 8.117], [2.59, 5.124, 1.365], [1.404, 5.418, 3.772], [0.04, 2.736, 10.466]], "Si": [[9.855, 3.594, 6.464], [2.613, 4.906, 4.732], [7.994, 5.945, 6.233]], "Ta": [[9.884, 8.792, 5.496], [4.363, 8.871, 8.517], [4.22, 2.959, 8.684], [7.245, 6.525, 9.512], [4.418, 2.018, 5.095], [4.253, 0.153, 1.407], [0.961, 6.057, 2.054], [9.692, 1.84, 1.08], [5.028, 7.228, 5.422], [2.395, 9.754, 5.497], [0.003, 7.967, 9.436], [9.816, 0.474, 7.428], [6.742, 3.252, 3.015], [8.693, 5.33, 1.631], [3.963, 5.584, 10.494], [1.922, 0.382, 9.983], [0.828, 9.624, 2.109], [8.352, 8.975, 0.814]], "Ti": [[8.374, 10.658, 3.403], [6.65, 10.287, 6.666], [6.862, 0.858, 9.648], [5.885, 7.658, 2.079]], "Zr": [[0.943, 1.76, 4.211], [3.166, 3.102, 1.83], [2.488, 6.014, 7.814], [0.067, 4.595, 9.767]]}}, "run_times": ["melt and quench on the learned potential PET-MAD-S 1.6 (with VASP's single points, to correct its pressure), 6 runs (96 to 103 atoms): 8,148 to 10,042 s each on 4 vCPUs (AMD EPYC).", "r²SCAN+rVV10 relaxation in VASP, 6 runs (96 to 103 atoms): 661 to 2,785 s each on 16 vCPUs (AMD EPYC).", "r²SCAN response to a field in VASP, 4 runs (96 to 103 atoms): 1,202 to 3,145 s each on 16 vCPUs (AMD EPYC, Intel Xeon).", "r²SCAN+rVV10 force constants in VASP, 4 runs (96 to 103 atoms): 461 to 977 s each on 16 vCPUs (AMD EPYC, Intel Xeon).", "r²SCAN+rVV10 elastic constants in VASP, 6 runs (96 to 103 atoms): 954 to 2,408 s each on 16 vCPUs (AMD EPYC).", "HSE06 levels in VASP, 4 runs (96 to 103 atoms): 200 to 429 s each on 16 vCPUs (AMD EPYC, Intel Xeon).", "r²SCAN optical spectrum in VASP, 4 runs (96 to 103 atoms): 536 to 1,456 s each on 16 vCPUs (AMD EPYC, Intel Xeon)."]}